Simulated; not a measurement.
{"series": "on α-cristobalite SiO₂(101) with 4.9 single silanols per nm²: M(NMe₂)₃ binds at O–H and loses NMe₂ as HNMe₂", "what_changes": "the central atom M", "about": "These values are gathered from the members' own records, and the series may have further members that aren't given here. A pair of members is compared in the methods that have both. The methods disagree on it if two put it in opposite orders, each by more than any stated margin, and it's otherwise too close to tell if one is within that margin. Signs are counted likewise. A percentage is null where the mean size is within the margin. Agreement between methods doesn't show that they're right.", "quantities": [{"quantity": "the saddle's energy from the gas, in eV", "methods_and_checks": ["Plane-wave PAW DFT on slabs in the DFT code, with no zero-point terms. A learned potential proposed the structures, r²SCAN+rVV10 converged them, and any other method is a single point on those. This sort of step missed our check against measurements. Against 4 measured apparent activation energies, of silanes with silica's OH and of water with Al–CH₃, with zero-point terms added, r²SCAN+rVV10 was off by 0.27 eV on average (31% of their mean size), and too low in 2. On the same structures the error was 0.26 eV (30%) in HSE06-D3(BJ), 0.28 eV (33%) in rev-vdW-DF2, 0.48 eV (56%) in RPBE. Of 5 differences over 0.3 eV between those cases, r²SCAN+rVV10 had the right sign in 3, and was off by 0.45 eV (55%) on average. One reference was measured in supercritical CO₂, and one is our slope through two measured rates. No barrier of a metal precursor, or on a nitride, was checked. As a rough test of energies, one molecule's ligand exchanges in r²SCAN+rVV10 released this share of a whole cycle's measured heat, which includes the film's condensation: 72% for Al₂O₃. RPBE has no dispersion term, so can put a state that dispersion binds, as it does a large adsorbed molecule, far too high. The methods' agreement is therefore also counted without it. A value “on a cluster” is a hybrid's on the slab, corrected to the named method on a cluster that is cut from it, and so isn't independent of that hybrid's."], "members": [{"member": "P", "r²SCAN+rVV10": 0.09, "CCSD(T) on a cluster": 0.37, "HSE06-D3(BJ)": 0.22, "rev-vdW-DF2": 0.12, "RPBE": 1.28, "ωB97M-V": 0.33}, {"member": "Sb", "note": "Its own record lists a doubt.", "r²SCAN+rVV10": -0.92, "CCSD(T) on a cluster": -0.85, "HSE06-D3(BJ)": -0.93, "rev-vdW-DF2": -0.88, "RPBE": -0.05, "ωB97M-V": -0.82}], "agreement": {"margin": 0.03, "all methods but CCSD(T) on a cluster and RPBE": {"on_each_member's_sign": {"agree": 2, "disagree": 0}, "on_each_pair's_order": {"agree": 1, "disagree": 0}}, "all methods": {"on_each_member's_sign": {"agree": 2, "disagree": 0}, "on_each_pair's_order": {"agree": 1, "disagree": 0}}, "HSE06-D3(BJ) against r²SCAN+rVV10": {"on_each_member's_sign": {"agree": 2, "disagree": 0}, "on_each_pair's_order": {"agree": 1, "disagree": 0}, "mean_difference": 0.06, "mean_absolute_difference_as_percent_of_the_mean_size": 13.9, "mean_absolute_difference_in_changes_between_members_as_percent_of_their_mean_size": 13.9}, "rev-vdW-DF2 against r²SCAN+rVV10": {"on_each_member's_sign": {"agree": 2, "disagree": 0}, "on_each_pair's_order": {"agree": 1, "disagree": 0}, "mean_difference": 0.035, "mean_absolute_difference_as_percent_of_the_mean_size": 6.9, "mean_absolute_difference_in_changes_between_members_as_percent_of_their_mean_size": 1.0}, "ωB97M-V against r²SCAN+rVV10": {"on_each_member's_sign": {"agree": 2, "disagree": 0}, "on_each_pair's_order": {"agree": 1, "disagree": 0}, "mean_difference": 0.17, "mean_absolute_difference_as_percent_of_the_mean_size": 33.7, "mean_absolute_difference_in_changes_between_members_as_percent_of_their_mean_size": 13.9}, "CCSD(T) on a cluster against r²SCAN+rVV10": {"on_each_member's_sign": {"agree": 2, "disagree": 0}, "on_each_pair's_order": {"agree": 1, "disagree": 0}, "mean_difference": 0.175, "mean_absolute_difference_as_percent_of_the_mean_size": 34.7, "mean_absolute_difference_in_changes_between_members_as_percent_of_their_mean_size": 20.8}, "RPBE against r²SCAN+rVV10": {"on_each_member's_sign": {"agree": 2, "disagree": 0}, "on_each_pair's_order": {"agree": 1, "disagree": 0}, "mean_difference": 1.03, "mean_absolute_difference_as_percent_of_the_mean_size": 204.0, "mean_absolute_difference_in_changes_between_members_as_percent_of_their_mean_size": 31.7}}}, {"quantity": "the adsorption energy, in eV", "methods_and_checks": ["Plane-wave PAW DFT on slabs in the DFT code, with no zero-point terms. A learned potential proposed the structures, r²SCAN+rVV10 converged them, and any other method is a single point on those. This sort of step missed our check against measurements. Against 4 measured apparent activation energies, of silanes with silica's OH and of water with Al–CH₃, with zero-point terms added, r²SCAN+rVV10 was off by 0.27 eV on average (31% of their mean size), and too low in 2. On the same structures the error was 0.26 eV (30%) in HSE06-D3(BJ), 0.28 eV (33%) in rev-vdW-DF2, 0.48 eV (56%) in RPBE. Of 5 differences over 0.3 eV between those cases, r²SCAN+rVV10 had the right sign in 3, and was off by 0.45 eV (55%) on average. One reference was measured in supercritical CO₂, and one is our slope through two measured rates. No barrier of a metal precursor, or on a nitride, was checked. As a rough test of energies, one molecule's ligand exchanges in r²SCAN+rVV10 released this share of a whole cycle's measured heat, which includes the film's condensation: 72% for Al₂O₃. RPBE has no dispersion term, so can put a state that dispersion binds, as it does a large adsorbed molecule, far too high. The methods' agreement is therefore also counted without it. A value “on a cluster” is a hybrid's on the slab, corrected to the named method on a cluster that is cut from it, and so isn't independent of that hybrid's."], "members": [{"member": "P", "r²SCAN+rVV10": -0.99, "CCSD(T) on a cluster": -0.93, "HSE06-D3(BJ)": -1.01, "rev-vdW-DF2": -0.86, "RPBE": 0.08, "ωB97M-V": -0.92}, {"member": "Sb", "note": "Its own record lists a doubt.", "r²SCAN+rVV10": -1.06, "CCSD(T) on a cluster": -1.05, "HSE06-D3(BJ)": -1.13, "rev-vdW-DF2": -0.97, "RPBE": 0.13, "ωB97M-V": -1.03}], "agreement": {"margin": 0.03, "all methods but CCSD(T) on a cluster and RPBE": {"on_each_member's_sign": {"agree": 2, "disagree": 0}, "on_each_pair's_order": {"agree": 1, "disagree": 0}}, "all methods": {"on_each_member's_sign": {"agree": 0, "disagree": 2}, "on_each_pair's_order": {"agree": 0, "disagree": 1}}, "HSE06-D3(BJ) against r²SCAN+rVV10": {"on_each_member's_sign": {"agree": 2, "disagree": 0}, "on_each_pair's_order": {"agree": 1, "disagree": 0}, "mean_difference": -0.045, "mean_absolute_difference_as_percent_of_the_mean_size": 4.4, "mean_absolute_difference_in_changes_between_members_as_percent_of_their_mean_size": 71.4}, "rev-vdW-DF2 against r²SCAN+rVV10": {"on_each_member's_sign": {"agree": 2, "disagree": 0}, "on_each_pair's_order": {"agree": 1, "disagree": 0}, "mean_difference": 0.11, "mean_absolute_difference_as_percent_of_the_mean_size": 10.7, "mean_absolute_difference_in_changes_between_members_as_percent_of_their_mean_size": 57.1}, "ωB97M-V against r²SCAN+rVV10": {"on_each_member's_sign": {"agree": 2, "disagree": 0}, "on_each_pair's_order": {"agree": 1, "disagree": 0}, "mean_difference": 0.05, "mean_absolute_difference_as_percent_of_the_mean_size": 4.9, "mean_absolute_difference_in_changes_between_members_as_percent_of_their_mean_size": 57.1}, "CCSD(T) on a cluster against r²SCAN+rVV10": {"on_each_member's_sign": {"agree": 2, "disagree": 0}, "on_each_pair's_order": {"agree": 1, "disagree": 0}, "mean_difference": 0.035, "mean_absolute_difference_as_percent_of_the_mean_size": 3.4, "mean_absolute_difference_in_changes_between_members_as_percent_of_their_mean_size": 71.4}, "RPBE against r²SCAN+rVV10": {"on_each_member's_sign": {"agree": 0, "disagree": 2}, "on_each_pair's_order": {"agree": 0, "disagree": 1}, "mean_difference": 1.13, "mean_absolute_difference_as_percent_of_the_mean_size": 110.2, "mean_absolute_difference_in_changes_between_members_as_percent_of_their_mean_size": 171.4}}}, {"quantity": "the reaction energy, in eV", "methods_and_checks": ["Plane-wave PAW DFT on slabs in the DFT code, with no zero-point terms. A learned potential proposed the structures, r²SCAN+rVV10 converged them, and any other method is a single point on those. This sort of step missed our check against measurements. Against 4 measured apparent activation energies, of silanes with silica's OH and of water with Al–CH₃, with zero-point terms added, r²SCAN+rVV10 was off by 0.27 eV on average (31% of their mean size), and too low in 2. On the same structures the error was 0.26 eV (30%) in HSE06-D3(BJ), 0.28 eV (33%) in rev-vdW-DF2, 0.48 eV (56%) in RPBE. Of 5 differences over 0.3 eV between those cases, r²SCAN+rVV10 had the right sign in 3, and was off by 0.45 eV (55%) on average. One reference was measured in supercritical CO₂, and one is our slope through two measured rates. No barrier of a metal precursor, or on a nitride, was checked. As a rough test of energies, one molecule's ligand exchanges in r²SCAN+rVV10 released this share of a whole cycle's measured heat, which includes the film's condensation: 72% for Al₂O₃. RPBE has no dispersion term, so can put a state that dispersion binds, as it does a large adsorbed molecule, far too high. The methods' agreement is therefore also counted without it. A value “on a cluster” is a hybrid's on the slab, corrected to the named method on a cluster that is cut from it, and so isn't independent of that hybrid's."], "members": [{"member": "P", "note": "In RPBE another of its products lies lower.", "r²SCAN+rVV10": -1.02, "HSE06-D3(BJ)": -1.11, "rev-vdW-DF2": -0.92, "RPBE": -0.41, "ωB97M-V": -1.0}, {"member": "Sb", "note": "Its own record lists a doubt.", "r²SCAN+rVV10": -1.17, "CCSD(T) on a cluster": -1.14, "HSE06-D3(BJ)": -1.25, "rev-vdW-DF2": -1.1, "RPBE": -0.56, "ωB97M-V": -1.15}], "agreement": {"margin": 0.03, "all methods but RPBE and CCSD(T) on a cluster": {"on_each_member's_sign": {"agree": 2, "disagree": 0}, "on_each_pair's_order": {"agree": 1, "disagree": 0}}, "all methods": {"on_each_member's_sign": {"agree": 2, "disagree": 0}, "on_each_pair's_order": {"agree": 1, "disagree": 0}}, "HSE06-D3(BJ) against r²SCAN+rVV10": {"on_each_member's_sign": {"agree": 2, "disagree": 0}, "on_each_pair's_order": {"agree": 1, "disagree": 0}, "mean_difference": -0.085, "mean_absolute_difference_as_percent_of_the_mean_size": 7.8, "mean_absolute_difference_in_changes_between_members_as_percent_of_their_mean_size": 6.7}, "rev-vdW-DF2 against r²SCAN+rVV10": {"on_each_member's_sign": {"agree": 2, "disagree": 0}, "on_each_pair's_order": {"agree": 1, "disagree": 0}, "mean_difference": 0.085, "mean_absolute_difference_as_percent_of_the_mean_size": 7.8, "mean_absolute_difference_in_changes_between_members_as_percent_of_their_mean_size": 20.0}, "ωB97M-V against r²SCAN+rVV10": {"on_each_member's_sign": {"agree": 2, "disagree": 0}, "on_each_pair's_order": {"agree": 1, "disagree": 0}, "mean_difference": 0.02, "mean_absolute_difference_as_percent_of_the_mean_size": 1.8, "mean_absolute_difference_in_changes_between_members_as_percent_of_their_mean_size": 0.0}, "RPBE against r²SCAN+rVV10": {"on_each_member's_sign": {"agree": 2, "disagree": 0}, "on_each_pair's_order": {"agree": 1, "disagree": 0}, "mean_difference": 0.61, "mean_absolute_difference_as_percent_of_the_mean_size": 55.7, "mean_absolute_difference_in_changes_between_members_as_percent_of_their_mean_size": 0.0}}}]}